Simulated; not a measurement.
{"formula": "SrMn2Cl6", "space_group": "P-31m", "property": "effective masses", "method": {"name": "r²SCAN+U+rVV10 without spin–orbit coupling or phonons, as the bare bands' conductivity masses, averaged over each edge's carriers at 300 K", "program": "The DFT code and BoltzTraP2 26.3.1"}, "notes": ["A carrier's mass is the harmonic mean over directions.", "The distance to the next band is the least at one k-point, among the states within 0.1 eV of the edge.", "The moments are held in their order, which a real crystal may have lost at 300 K. Another order, even of nearly the same energy, can halve or double a heavy mass.", "Values are capped at 50 mₑ. A heavier mass is only rough, and the interpolation's noise can make it far too light.", "These masses can depend strongly on the U, and with the same U two codes differed by a quarter in one of our tests. Real carriers in such a crystal may hop as small polarons, which are left out.", "The remaining notes are on the crystal's structure and ground state.", "In our tests on five chlorides and bromides, the gap in r²SCAN with a U was up to 1.5 eV too narrow.", "r²SCAN+U+rVV10 can choose the wrong magnetic order, or give one to a crystal that really has none."], "caution": "Some of these results are doubtful; see the notes after them.", "structure": {"cell": {"a": 6.527, "c": 6.221}, "sites": [["Sr", "1a", 0, 0, 0], ["Mn", "2d", "1/3", "2/3", 0.5], ["Cl", "6k", 0.3618, 0, 0.2691]], "relaxed_in": "r²SCAN+U+rVV10 (U = 1.7 eV on Mn)", "starting_structure": "a guess, made by putting other elements into another crystal's structure, and relaxing or resizing it with learned potentials"}, "values": {"electron_mass_mₑ": 4.6, "electron_masses_by_direction_mₑ": {"in the ab plane": 3.1, "along c": "over 50"}, "electron_density_of_states_mass_mₑ": 13, "effective_density_of_conduction_states_at_300_K_per_cm3": 1.1e+21, "distance_to_the_next_conduction_band_of_its_spin_eV": 0.0, "hole_mass_mₑ": 3.8, "hole_masses_by_direction_mₑ": {"in the ab plane": 2.5, "along c": "over 50"}, "hole_density_of_states_mass_mₑ": 6.3, "effective_density_of_valence_states_at_300_K_per_cm3": 3.9e+20, "distance_to_the_next_valence_band_of_its_spin_eV": 0.15}, "ground_state": {"method": "r²SCAN+U+rVV10", "program": "dft", "energy_above_hull_meV_per_atom": 18, "magnetic_order": "antiferromagnetic", "kind_of_order_is_decided_in_this_method": false}, "notes_on_the_results": {"notes": ["Electrons: 3.12 mₑ in the ab plane and 210 along c, with a harmonic mean of 4.64. Their density-of-states mass, with all bands and valleys, is 12.7 mₑ. At the edge's own wavevector, the next band of its spin lies 0.15 eV higher. Among the states within 0.1 eV of the edge, that vertical distance falls to zero.", "Holes: 2.54 mₑ in the ab plane and 3100 along c, with a harmonic mean of 3.81. Their density-of-states mass, with all bands and valleys, is 6.26 mₑ. At the edge's own wavevector, the next band of its spin lies 0.40 eV lower. Among the states within 0.1 eV of the edge, that vertical distance falls to about 0.15 eV.", "The magnetic cell is twice as large as the crystal's primitive cell. That folds the bands, so the next band can be the same one, brought from another wavevector.", "The remaining notes are on the crystal's structure and ground state.", "The magnetic order is undecided, since the lowest states are too close to rank with confidence.", "The gap depends on the order: in r²SCAN+U+rVV10 and on the same k-points, another state, with a net moment of 10.0 μB per formula unit, has a gap that is 0.12 eV narrower."], "on_the_method": {"known_error": "We have no test on magnets or on bands as narrow as its electrons' and holes', whose masses depend strongly on the functional and the U, and whose real carriers often hop as small polarons."}}, "run_times": {"this_property": ["r²SCAN+U+rVV10 single point with band energies, 6 runs (18 atoms, 96 k-points, spin-polarised): from 8 s (bands at 1 k-point) to 2.8 min (bands at 320 k-points) on 16 vCPUs, summing to 6.8 min.", "BoltzTraP2, band interpolation and Boltzmann transport (18 atoms, 22 bands, 126 irreducible k-points): 8 s on 4 vCPUs (AMD EPYC).", "Together these used 1.8 vCPU-hours."]}}